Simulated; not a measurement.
{"formula": "Li2Te", "space_group": "Fm-3m", "property": "relaxed structure and ground state", "method": {"name": "AM05", "program": "VASP 6.6.1", "in_general": "The crystal is relaxed with density functional theory in VASP, a plane-wave PAW code, using AM05, a GGA functional, with spin. DFT starts from a learned potential's guess (PET-MAD or PET-OMat) where that lies near the starting structure, and from the starting structure too where the guess goes far. A few collinear magnetic orders are tried wherever a moment survives, and the relaxation keeps the starting symmetry unless such an order lowers it. All this is at 0 K, for perfectly ordered crystals, without zero-point energy, spin–orbit coupling, a Hubbard U or long-range dispersion forces. VASP gives the energies, forces and stresses, and our own optimiser moves the atoms and the cell, with the stress corrected for the finite cutoff.", "caveats": ["Spin–orbit coupling, which is left out, may narrow this gap. In our tests on 257 tellurides, pooled over methods from PBE and r²SCAN to hybrids and G₀W₀, it took 0.2 eV off the gap in the median, and up to 0.6."]}, "values": {"volume_Å3_per_atom": 22.79, "density_g_per_cm3": 3.44, "formation_energy_eV_per_atom": -0.999, "band_gap_eV": 2.47, "least_direct_gap_eV": 3.17, "magnetic_order": "none"}, "structure": {"cell": {"a": 6.491}, "sites": [["Li", "8c", 0.25, 0.25, 0.25], ["Te", "4a", 0, 0, 0]], "relaxed_in": "AM05", "starting_structure": "a measured one from the Crystallography Open Database", "before_relaxation": {"space_group": "Fm-3m", "cell": {"a": 6.504}, "sites": [["Li", "8c", 0.25, 0.25, 0.25], ["Te", "4a", 0, 0, 0]]}}, "measured": ["Measured at an unlisted temperature: a = 6.504 Å (Zintl et al., Zeitschrift für Elektrochemie und angewandte physikalische Chemie 40, 588, 1934; COD 1010875). Cells that old were often given in kX units, and so may be 0.2% too short. The relaxed volume is 0.6% smaller."], "notes_on_the_results": {"notes": ["Relaxed Li₂Te: space group Fm-3m, 3 atoms in the primitive cell, 22.79 Å³ per atom, 3.44 g/cm³", "Neighbours: Li has 4 Te at 2.81 Å [LiTe₄ tetrahedron]. Te has 8 Li at 2.81 Å [TeLi₈ cube]. The shortest Li–Li distance is 3.25 Å.", "Formation energy: −0.999 eV per atom, from bcc Li (space group Im-3m) and trigonal Te (space group P3_121).", "Magnetism: no moments survive from a start with parallel spins.", "Band gap (AM05): 2.47 eV, indirect, from Γ to X. The least direct gap is 3.17 eV, at Γ. Spin–orbit coupling, which is left out, may narrow this gap. In our tests on 257 tellurides, pooled over methods from PBE and r²SCAN to hybrids and G₀W₀, it took 0.2 eV off the gap in the median, and up to 0.6."]}, "run_times": {"this_calculation": ["VASP, AM05 single point, 2 runs (3 atoms): 8 s (4×4×4 k-mesh, spin-polarised, light settings) and 12 s (7×7×7 k-mesh) on 16 vCPUs (AMD EPYC).", "The learned potential PET-OMat, finite-difference Hessian to precondition DFT's relaxation (3 atoms): 8 s on 4 vCPUs (AMD EPYC).", "VASP, AM05 relaxation (3 atoms, 4×4×4 k-mesh, 3 steps): 13 s on 16 vCPUs (AMD EPYC).", "VASP, AM05 single point with band energies (3 atoms, 5×5×5 k-mesh, bands at 65 k-points): 18 s on 16 vCPUs (Intel Xeon).", "Together these used 14 vCPU-minutes."]}}